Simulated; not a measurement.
{"formula": "K3Cu2FeCl9", "space_group": "P-3m1", "property": "magnetic ground state among collinear orders", "method": {"name": "r²SCAN+U (U = 2.5 eV on Fe)", "program": "dft", "known_error": "On oxides and halides with a U in our tests, it told rightly whether a magnet has a net moment or is an antiferromagnet in 158 of 184, missed measured ordered moments by 0.3 μB on average, and gave an order to 10 of 11 that really have none. Its competing phases and elements may have used any of our builds. Put on one zero, their energies agreed within 0.13 meV per atom in nine of ten, but about one magnetic run in fifty ended in another state."}, "notes": ["The moments are spins alone, and a site's is that within a sphere whose radius is about 0.4 of its atom's shortest bond.", "A label such as Cl1 counts that element's sites, in the structure's order.", "The polarisation is averaged over about 0.1 eV.", "r²SCAN binds monovalent Cu in halides too weakly against divalent Cu and the metal, by 0.3 to 0.5 eV for each Cu atom in our tests against measurement. So it makes the real CuCl, CuBr and CuI unstable, and halides with less Cu too stable."], "caution": "Some of these results are doubtful; see the notes after them.", "structure": {"cell": {"a": 6.878, "c": 8.438}, "sites": [["K", "1a", 0, 0, 0], ["K", "2d", "1/3", "2/3", 0.3229], ["Cu", "2d", "1/3", "2/3", 0.8459], ["Fe", "1b", 0, 0, 0.5], ["Cl", "3e", 0.5, 0, 0], ["Cl", "6i", 0.1651, 0.8349, 0.664]], "relaxed_in": "r²SCAN+U (U = 2.5 eV on Fe)", "starting_structure": "a calculated one from the Alexandria database"}, "values": {"magnetic_order": "ferromagnetic", "kind_of_order_is_decided_in_this_method": true, "net_moment_μB_per_formula_unit": 4.0, "magnetisation_T": 0.13, "site_moments_μB": {"Cu": -0.25, "Fe": 3.96, "Cl1": -0.05, "Cl2": 0.07}, "spin_polarisation_at_fermi_level_percent": 100, "whole_band_gap_of_the_insulating_spin_eV": 0.57, "list_of_orders": [{"order": "parallel spins", "energy_meV_per_magnetic_atom": 0}, {"order": "spins opposed in 2/3 of the Fe–Fe pairs at 6.88 Å and all at 8.44 Å", "energy_meV_per_magnetic_atom": 47}, {"order": "spins opposed in 1/3 of the Fe–Fe pairs at 6.88 Å and half at 8.44 Å", "energy_meV_per_magnetic_atom": 54}, {"order": "spins opposed in 2/3 of the Fe–Fe pairs at 6.88 Å and none at 8.44 Å", "energy_meV_per_magnetic_atom": 89}]}, "ground_state": {"method": "r²SCAN+U", "program": "dft", "energy_above_hull_meV_per_atom": 35}, "notes_on_the_results": {"notes": ["By their coarse meshes of k-points, the list's energies can be several meV off.", "The pairs that Cl bridges at over 140° are Cu–Cl–Cu at 4.75 Å (180°), all parallel; and Cu–Cl–Fe at 4.93 Å (178°), all opposed.", "This is the lowest state found from ten collinear starts. The list's distances and energies, per Fe, are from rougher runs with fewer k-points, on the structure relaxed from parallel spins. With the two compared states relaxed and with the full k-points, the best other state lies 32 meV per Fe higher. The list leaves out further states, from +125 up.", "The best other state, which lay at +47 meV per Fe in the rougher runs, has relaxed into a structure that differs from the ground state's by a strain of up to 3.8% and shifts of up to 0.21 Å. A start with parallel spins that is relaxed from there reaches no clearly lower form.", "The Fe ions lie on a symmetry axis and, by a rough count from the net moment, may have their d level partly filled, and no run started from a Jahn–Teller distortion that alternates from ion to ion. So r²SCAN+U could have missed a gap that needs such a distortion, or an order of the orbitals or charges.", "The electrons with a U may settle in several states, and this is the lowest that a search found in this cell.", "It is a half-metal, with its gap in the minority spin.", "The crystal comes out as a metal with its U, which suits insulators: a U favours moments, and an order of charges or orbitals that would open a gap can be missed."]}}